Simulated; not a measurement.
{"material": "amorphous Al₆₅B₂₄Ge₁₁ oxide", "family": "silicate glasses and oxynitrides", "design": {"base": "Al", "second": "Ge", "second_percent": 11, "third": "B", "third_percent": 24, "fourth": null, "fourth_percent": 0, "nitrogen": 0}, "nominal_atomic_percent": {"Al": 25.44, "B": 9.39, "Ge": 4.31, "O": 60.86}, "method": "One cell of this glass, which learned potentials quenched from the melt and DFT then relaxed. One cell's values scatter about the glass's. Springs kept the hot anions from pairing. So fast a quench leaves more disorder than a real glass has, and the composition may really crystallise or unmix. VASP then calculated the cells in r²SCAN+rVV10 at one k-point, without spin. A cell counts as relaxed if no force is over 0.15 eV/Å. A learned potential proposes how the ions follow a strain or a field, and directions in which it slides are pinned. That can leave one cell's modulus a fifth too high. The moduli are Voigt's averages, an upper bound. Neighbours are counted within 1.32 times the cation's usual distance to its three nearest anions, and their means are over the cations. The mean bond length averages each kind of bond's median. The formation energy is from the elements' crystals and molecules, whose runs had their own cutoff and k-meshes, with no correction. The electrons' responses are plain r²SCAN's. The spectrum is of independent electrons on a finer mesh, with the empty bands raised by HSE06's shift. Tauc's line is fitted where α is 30,000 to 200,000 per cm, and no gap is given where it ends well below the cells' lowest transitions. The index is at 633 nm, from ε∞ in a finite field, with that spectrum's dispersion.", "check_against_measurements": {"summary": "Against measurements on dense films and bulk glasses of oxides and oxynitrides, this method's mean error, and its root-mean-square error in a change, were: density 1% low and 5% (45 cases); Young's modulus 18% low and 21% (29 cases); index 1% high and 3% (34 cases); dielectric constant κ 3% low and 37% (76 cases); Tauc gap 13% low and 23% (31 cases, and 1 with no value). Over amorphous materials of all sorts, they were 1% high and 2% for 50 bond lengths, and 1% high and 13% for 53 coordination numbers. No formation energy or thermal conductivity was compared.", "properties": {"density": {"bar": "met", "least_change_taken_as_resolved": "12%"}, "Young's modulus": {"bar": "missed, with an error in a change of 21% (23% among films), against a bar of 11% and 64% for predicting no change", "least_change_taken_as_resolved": "26%"}, "refractive index": {"bar": "missed, with an error in a change of 4.1% among films, against a bar of 3.5% and 19% for predicting no change", "least_change_taken_as_resolved": "7%"}, "dielectric constant κ": {"bar": "missed, with an error in a change of 37% (45% among films), against a bar of 15% and 90% for predicting no change", "least_change_taken_as_resolved": "57%"}, "Tauc gap": {"bar": "missed, with an error in a change of 23%, against a bar of 9% and 39% for predicting no change", "least_change_taken_as_resolved": "26%"}, "mean bond length": {"bar": "missed, with an error in a change of 2.7% among films, against a bar of 2% and 22% for predicting no change", "least_change_taken_as_resolved": "4%"}, "mean coordination number": {"bar": "missed, with an error in a change of 13% (15% among films), against a bar of 10% and 69% for predicting no change", "least_change_taken_as_resolved": "17%"}}}, "atoms_in_the_cell": {"Al": 25, "B": 9, "Ge": 5, "O": 61}, "density_g_per_cm3": 3.213, "youngs_modulus_gpa": 108.958, "mean_coordination": 4.308, "mean_bond_length_angstrom": 1.742, "formation_energy_ev_per_atom": -2.829, "bulk_modulus_gpa": 81.595, "shear_modulus_gpa": 42.647, "failures": [], "structure_from_the_learned_potential": {"cubic_cell_side_angstrom": 10.304, "positions_angstrom": {"Al": [[10.197, 5.329, 8.137], [7.292, 4.456, 7.08], [2.743, 2.18, 3.47], [0.281, 6.679, 5.466], [3.599, 3.099, 1.025], [5.304, 6.071, 5.867], [1.589, 6.867, 1.198], [9.337, 6.011, 2.426], [0.585, 3.752, 2.398], [4.635, 0.421, 5.551], [4.131, 3.468, 6.272], [7.974, 3.435, 3.792], [8.387, 9.935, 9.17], [7.64, 4.707, 10.058], [7.119, 9.75, 4.834], [10.085, 8.413, 3.459], [2.229, 9.593, 5.327], [5.298, 0.577, 2.354], [4.176, 6.262, 1.033], [9.915, 1.099, 3.942], [8.475, 1.772, 1.359], [0.319, 9.844, 1.092], [2.369, 6.453, 8.472], [1.054, 1.951, 7.062], [6.413, 1.941, 10.158]], "B": [[2.349, 5.807, 5.707], [9.552, 3.874, 5.914], [2.619, 7.808, 3.177], [0.352, 8.151, 9.208], [3.934, 8.313, 7.163], [7.827, 7.336, 5.953], [5.512, 8.517, 1.53], [4.982, 4.107, 9.256], [2.558, 3.716, 8.548]], "Ge": [[6.676, 1.235, 7.357], [4.957, 4.405, 3.424], [9.733, 9.524, 6.549], [0.952, 2.021, 10.172], [7.706, 7.695, 0.944]], "O": [[1.728, 6.621, 6.676], [9.219, 7.835, 1.898], [10.188, 9.19, 8.479], [4.943, 2.884, 9.971], [1.524, 4.715, 8.465], [7.273, 8.055, 4.962], [5.652, 4.388, 6.453], [8.217, 3.8, 5.522], [3.246, 7.946, 8.266], [0.616, 8.594, 5.169], [3.873, 3.321, 4.403], [3.841, 4.451, 8.591], [6.664, 1.127, 1.378], [6.783, 8.714, 2.065], [8.519, 0.233, 7.481], [10.263, 10.08, 2.817], [3.069, 8.426, 4.24], [3.047, 0.805, 4.651], [7.963, 5.886, 1.07], [8.531, 1.87, 3.165], [0.792, 8.328, 0.203], [1.593, 0.611, 0.601], [8.874, 10.26, 4.967], [3.591, 9.556, 6.533], [2.298, 3.471, 2.154], [7.719, 3.052, 0.308], [9.961, 5.116, 6.38], [2.443, 2.992, 9.861], [10.152, 2.71, 1.076], [6.672, 0.587, 9.061], [8.555, 4.936, 8.562], [0.54, 5.518, 1.61], [0.477, 6.861, 8.791], [4.988, 1.855, 6.592], [9.122, 0.334, 0.381], [7.251, 2.798, 7.844], [2.769, 6.29, 10.26], [1.334, 8.007, 2.629], [10.262, 2.762, 5.966], [6.282, 10.15, 6.349], [4.563, 9.421, 1.682], [3.511, 5.231, 6.076], [3.197, 6.891, 2.324], [5.748, 0.262, 4.039], [6.387, 3.478, 3.239], [2.591, 2.866, 7.316], [6.034, 4.931, 9.338], [1.6, 5.71, 4.595], [0.263, 2.022, 8.607], [4.881, 7.572, 6.586], [0.942, 0.324, 6.339], [5.506, 7.347, 0.773], [5.268, 5.941, 4.095], [4.033, 1.786, 2.157], [7.206, 6.199, 6.388], [9.527, 6.803, 4.035], [9.07, 7.723, 6.538], [4.536, 4.612, 1.638], [7.915, 8.304, 9.661], [0.916, 2.24, 3.642], [9.275, 4.344, 3.076]]}}, "structure_relaxed_by_dft": {"cubic_cell_side_angstrom": 10.295, "positions_angstrom": {"Al": [[10.186, 5.323, 8.131], [7.287, 4.442, 7.082], [2.735, 2.182, 3.467], [0.273, 6.679, 5.47], [3.592, 3.093, 1.021], [5.306, 6.061, 5.87], [1.585, 6.867, 1.195], [9.321, 6.003, 2.431], [0.585, 3.753, 2.394], [4.63, 0.418, 5.548], [4.128, 3.461, 6.261], [7.968, 3.425, 3.792], [8.364, 9.932, 9.167], [7.635, 4.703, 10.05], [7.105, 9.737, 4.817], [10.082, 8.401, 3.457], [2.225, 9.591, 5.32], [5.288, 0.583, 2.348], [4.178, 6.254, 1.024], [9.904, 1.093, 3.938], [8.458, 1.771, 1.357], [0.315, 9.829, 1.094], [2.369, 6.438, 8.466], [1.059, 1.951, 7.049], [6.4, 1.941, 10.138]], "B": [[2.353, 5.812, 5.692], [9.547, 3.873, 5.904], [2.632, 7.802, 3.175], [0.355, 8.144, 9.191], [3.941, 8.303, 7.17], [7.819, 7.323, 5.947], [5.502, 8.516, 1.536], [4.978, 4.116, 9.242], [2.557, 3.714, 8.54]], "Ge": [[6.681, 1.221, 7.349], [4.951, 4.402, 3.418], [9.722, 9.518, 6.546], [0.941, 2.018, 10.16], [7.694, 7.689, 0.947]], "O": [[1.731, 6.623, 6.669], [9.213, 7.829, 1.898], [10.191, 9.182, 8.45], [4.934, 2.891, 9.958], [1.517, 4.707, 8.453], [7.263, 8.043, 4.957], [5.644, 4.379, 6.466], [8.204, 3.788, 5.525], [3.251, 7.93, 8.273], [0.62, 8.588, 5.16], [3.865, 3.32, 4.399], [3.83, 4.47, 8.587], [6.651, 1.128, 1.373], [6.779, 8.717, 2.075], [8.502, 0.235, 7.48], [10.25, 10.067, 2.818], [3.074, 8.427, 4.239], [3.044, 0.809, 4.65], [7.951, 5.874, 1.078], [8.525, 1.866, 3.159], [0.792, 8.322, 0.199], [1.588, 0.608, 0.604], [8.856, 10.256, 4.967], [3.586, 9.542, 6.53], [2.298, 3.482, 2.155], [7.706, 3.052, 0.308], [9.95, 5.119, 6.373], [2.438, 2.994, 9.855], [10.132, 2.719, 1.073], [6.66, 0.576, 9.057], [8.549, 4.917, 8.552], [0.534, 5.516, 1.608], [0.479, 6.848, 8.783], [4.989, 1.853, 6.58], [9.113, 0.336, 0.38], [7.248, 2.788, 7.844], [2.764, 6.288, 10.254], [1.339, 7.999, 2.629], [10.264, 2.765, 5.954], [6.272, 10.128, 6.338], [4.548, 9.419, 1.675], [3.517, 5.232, 6.059], [3.209, 6.888, 2.318], [5.736, 0.266, 4.03], [6.379, 3.464, 3.24], [2.599, 2.863, 7.304], [6.033, 4.938, 9.331], [1.597, 5.718, 4.582], [0.26, 2.018, 8.587], [4.89, 7.561, 6.591], [0.941, 0.328, 6.328], [5.516, 7.335, 0.78], [5.293, 5.935, 4.094], [4.021, 1.784, 2.157], [7.201, 6.184, 6.388], [9.514, 6.796, 4.037], [9.07, 7.712, 6.528], [4.534, 4.609, 1.63], [7.928, 8.293, 9.653], [0.913, 2.232, 3.629], [9.272, 4.339, 3.087]]}}, "run_times": ["melt and quench on the learned potential PET-MAD-S 1.6 (with VASP's single points, to correct its pressure), 6 runs (97 to 102 atoms): 7,412 to 10,510 s each on 4 vCPUs (AMD EPYC).", "r²SCAN+rVV10 relaxation in VASP, 6 runs (97 to 102 atoms): 358 to 660 s each on 16 vCPUs (AMD EPYC, Intel Xeon).", "r²SCAN response to a field in VASP, 4 runs (97 to 102 atoms): 810 to 1,835 s each on 16 vCPUs (AMD EPYC, Intel Xeon).", "r²SCAN+rVV10 force constants in VASP, 4 runs (97 to 102 atoms): 798 to 1,101 s each on 16 vCPUs (AMD EPYC).", "r²SCAN+rVV10 elastic constants in VASP, 6 runs (97 to 102 atoms): 1,067 to 1,638 s each on 16 vCPUs (AMD EPYC, Intel Xeon).", "HSE06 levels in VASP, 4 runs (97 to 102 atoms): 117 to 170 s each on 16 vCPUs (AMD EPYC).", "r²SCAN optical spectrum in VASP, 4 runs (97 to 102 atoms): 650 to 994 s each on 16 vCPUs (AMD EPYC, Intel Xeon)."]}